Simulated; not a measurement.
{"formula": "BaHfS3", "space_group": "R-3c", "property": "refractive index and optical absorption", "method": {"name": "r²SCAN by independent particles, moved to HSE06's gap, without excitons, local fields, phonons or spin–orbit coupling", "program": "dft", "known_error": "In our tests on 54 crystals with direct gaps over 1.2 eV, it missed the refractive index measured below the gap by 3% on average, while Abbe numbers were about a quarter too high, and absorption near the edge was often only half the measured."}, "notes": ["The onsets share the error of HSE06's gap. In our tests on 150 semiconductors to which it gave 1 to 4 eV, HSE06 missed the measured gap by 0.3 eV on average, and was up to about 1 eV too narrow in ionic ones.", "The remaining notes are on the crystal's structure and ground state.", "The gap in r²SCAN is typically 20 to 30% too narrow, by our tests.", "With spin–orbit coupling a gap in r²SCAN is usually too narrow, so it needn't be nearer the real one than the gap without."], "caution": "Some of these results are doubtful; see the notes after them.", "values": {"refractive_index_at_long_wavelengths": 2.7, "electronic_permittivity": 7.31, "refractive_index_at_589_nm": 3.2, "refractive_index_at_589_nm_by_polarisation": {"across c": 3.16, "along c": 3.27}, "birefringence_at_long_wavelengths": 0.012, "birefringence_at_589_nm": 0.108, "abbe_number": null, "onset_of_direct_absorption_at_1_per_μm_eV": 2.09, "onset_above_band_gap_eV": 0.1, "onset_of_direct_absorption_at_10_per_μm_eV": 2.44, "direct_absorption_at_589_nm_per_μm": 1.1, "efficiency_of_an_ideal_solar_cell_0.5_μm_thick_by_direct_absorption_percent": 20.0}, "structure": {"cell": {"a": 7.092, "c": 17.005}, "sites": [["Ba", "6a", 0, 0, 0.25], ["Hf", "6b", 0, 0, 0], ["S", "18e", 0.4467, 0, 0.25]], "relaxed_in": "r²SCAN", "starting_structure": "a calculated one from the Alexandria database"}, "ground_state": {"method": "r²SCAN", "program": "dft", "energy_above_hull_meV_per_atom": 7, "magnetic_order": "none"}, "notes_on_the_results": {"notes": ["Every transition is moved up by 0.48 eV, which makes the least direct gap 1.99 eV, as in HSE06. That is also its band gap.", "The transition across r²SCAN's least direct gap, at Γ, is weak: its Kane energy 2|p|²/m is 0.54 eV, as a mean over polarisations (0.81 across c and 0.00 along c). That is summed over the 2 transitions within about 0.03 eV of the lowest. The first transition at that point whose mean Kane energy is 1 eV or more lies 0.05 eV higher.", "Some polarisation reaches 1 per μm at 2.06 eV, and at 2.16 eV all of them do, a spread of 0.10 eV. By axis, it is first reached at 2.16 eV across c and 2.06 eV along c.", "Up to 9 eV, the mean ε₂, smoothed by 0.1 eV, has peaks of 9.8 at 4.4 eV, 6.4 at 6.8 eV and 6.8 at 8.0 eV.", "Light of 589 nm lies above the direct gap, so the index there is the real part of a complex one, which we haven't tested and which can change fast with the wavelength. The mean index rises by 0.3955 from 656 to 486 nm, for an Abbe number of 5.6, which doesn't count, since the crystal absorbs at or near those wavelengths.", "Sunlight (AM1.5G) offers 14.8 mA/cm² above the band gap of 1.99 eV, of which a film 500 nm thick on a mirror, with no reflection at its front, absorbs 12.9. With only the radiative loss of a perfect absorber with that gap, a film's efficiency would be 20.0%.", "Spin–orbit coupling, which is left out, narrows the least direct gap by 0.09 eV, and may move the onsets by as much.", "The remaining notes are on the crystal's structure and ground state.", "The crystal lies 7 meV per atom above another structure of this formula, one from the Materials Project in space group Pnma."]}, "run_times": {"this_property": ["HSE06 single point with band energies (10 atoms, 50 k-points, bands at 2 k-points): 21 s on 16 vCPUs (AMD EPYC).", "r²SCAN single point with independent-particle optics (10 atoms, 4×4×4 k-mesh, 120 bands, k·p interpolation between the k-points): 38 s on 4 vCPUs (AMD EPYC).", "r²SCAN single point with independent-particle optics (10 atoms, 4×4×4 k-mesh, 1 k-point for the optics, 38 empty bands): 10 s on 4 vCPUs (AMD EPYC).", "Together these used 8.8 vCPU-minutes."]}}